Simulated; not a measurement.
{"formula": "LaMgRu2Ge2", "space_group": "P4mm", "property": "orbital make-up of the electronic states", "method": {"name": "r²SCAN, with Löwdin's projections of the states", "program": "our DFT code", "known_error": "In our tests on 61 crystals, our DFT code and VASP agreed within 0.05 eV on a centre and 1 point on a share nine times in ten, but another choice of orbitals often changes a share by 10 to 60% of itself, and typically moves a centre by 0.1 eV, or by 0.3 for an early metal's d and 0.7 for a metal's p."}, "notes": ["Our DFT code projects the states on free atoms' orbitals, made orthogonal by Löwdin's method, and our own script averages over energy, so counts and shares are approximate.", "A shell's centre is the mean energy of the middle 80% of its filled states, over all its element's atoms, and its marks are the means around their 10% and 90% points. Its count includes its share of the bonds, so a formally empty shell has one too.", "Energies are from the Fermi level, and states are counted down to −12 eV, or −17 for La 5d, Ge 4s and Ge 4p. A shell may have gaps between its marks, so its centre is a mean and needn't be a level. Weight in a distant band can pull a mark far out, and the centre too.", "Densities of states are of both spins, and are converged to about 5%, except beside narrow peaks and in dips. Those at the Fermi level are averaged over about 0.1 eV, so beside a steep edge they take in its tail.", "The rest of the states lies in shells that aren't named, such as most elements' outer s, or in no orbital, as between the atoms. Most metals' empty p shells aren't projected on, so their neighbours' counts and shares take in part of that weight.", "The d shell of La is wide enough to take in part of the neighbours' states, so its weight in the filled states and at the Fermi level can be too high.", "The f shell of La is empty in the free atom, so its count is mixed in from other states, and its weight in the filled states and at the Fermi level depends much on the projection."], "structure": {"cell": {"a": 4.303, "c": 6.468}, "sites": [["La", "1a", 0, 0, 0], ["Mg", "1b", 0.5, 0.5, 0.3731], ["Ru", "2c", 0.5, 0, 0.6583], ["Ge", "1a", 0, 0, 0.4784], ["Ge", "1b", 0.5, 0.5, 0.8591]], "relaxed_in": "r²SCAN", "starting_structure": "a calculated one from the Open Quantum Materials Database"}, "values": {"filled_shells": {"La 5d": {"electrons_per_atom": 2.2, "centre_eV": -2.57, "lower_mark_eV": -7.2, "upper_mark_eV": -0.6}, "La 4f": {"electrons_per_atom": 0.2, "centre_eV": -1.8, "lower_mark_eV": -4.6, "upper_mark_eV": -0.4}, "Ru 4d": {"electrons_per_atom": 7.6, "centre_eV": -2.49, "lower_mark_eV": -4.8, "upper_mark_eV": -1.0}, "Ge 4s": {"electrons_per_atom": 1.4, "centre_eV": -9.25, "lower_mark_eV": -10.0, "upper_mark_eV": -5.8}, "Ge 4p": {"electrons_per_atom": 2.9, "centre_eV": -3.39, "lower_mark_eV": -5.2, "upper_mark_eV": -1.1}}, "states_at_the_fermi_level_per_eV_per_atom": 0.38, "mean_states_per_eV_per_atom_in_ranges_from_the_fermi_level": {"−1.5 to 0 eV": 0.71, "−0.3 to 0 eV": 0.32, "0 to 0.3 eV": 0.43, "0 to 1.5 eV": 0.63}, "shares_at_the_fermi_level_percent": {"Ru 4d": 37, "La 5d": 25, "Ge 4p": 21, "La 4f": 3, "Ge 4s": 2, "the rest": 12}, "states_at_the_fermi_level_per_eV_per_atom_of_its_element": {"La 5d": 0.57, "La 4f": 0.068, "Ru 4d": 0.42, "Ge 4s": 0.021, "Ge 4p": 0.24}}, "ground_state": {"method": "r²SCAN", "program": "our DFT code", "energy_above_hull_meV_per_atom": 47, "magnetic_order": "none"}, "notes_on_the_results": {"notes": ["Within 1.5 eV of the Fermi level the density of states, per eV and atom and averaged over about 0.1 eV, is highest (1.54) at −1.25 eV. It stays above half of that from −1.93 to −0.98 eV, which reaches beyond those 1.5 eV. Within 1.5 eV of the Fermi level it is lowest (0.29) at −0.25 eV."]}, "run_times": {"this_property": ["Our DFT code, r²SCAN single point with density of states (6 atoms, 384 k-points, 2,250-point k-mesh for the density of states): 59 s on 4 vCPUs (AMD EPYC)."]}}